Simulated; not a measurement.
{"formula": "RbNa2Fe3(P2O7)2Cl", "space_group": "C2/c", "property": "electric field gradients and quadrupole couplings", "method": {"name": "r²SCAN+U (U = 2.5 eV on Fe)", "program": "dft", "known_error": "In our tests on 74 crystals, none a known magnet or with a U, 83 quadrupole couplings lay typically 10% from the measured ones, but small ones can be far off, and in four salts with nearly degenerate d orbitals Fe's Mössbauer splittings were mostly 1.6 to 3 times too large."}, "notes": ["The gradients are for atoms at rest. Vzz is the tensor's principal value of largest size. A coupling is the size of eQVzz/h, for the isotope's tabulated quadrupole moment Q (Stone, IAEA, INDC(NDS)-0833, 2021). A site's number counts its element's sites in the structure's order.", "The gradients are those of the magnetic state, whose order, uneven filling of the orbitals or slight distortion can give a site a gradient or an asymmetry that the structure's symmetry forbids. Where it makes a site's atoms differ, the largest is given. An NQR line leaves out the hyperfine field of that order, which would split it.", "The remaining notes are on the crystal's structure and ground state.", "In our tests on oxides, the gap in r²SCAN with a U missed measured ones by 0.5 eV on average, and was about as often too wide as too narrow.", "r²SCAN+U can choose the wrong magnetic order, or give one to a crystal that really has none."], "caution": "The crystal's structure or ground state is in some doubt; see the notes after the results.", "values": {"sites": {"Rb": {"Vzz_1e21_V_per_m2": 3.76, "asymmetry": 0.36, "isotope": "87Rb", "quadrupole_coupling_size_MHz": 12.1, "highest_NQR_line_MHz": 6.2}, "Na": {"Vzz_1e21_V_per_m2": -0.83, "asymmetry": 0.36, "isotope": "23Na", "quadrupole_coupling_size_MHz": 2.09, "highest_NQR_line_MHz": 1.07}, "Fe1": {"Vzz_1e21_V_per_m2": 9.74, "asymmetry": 0.06}, "Fe2": {"Vzz_1e21_V_per_m2": 16.3, "asymmetry": 0.23}, "P1": {"Vzz_1e21_V_per_m2": 5.77, "asymmetry": 0.15}, "P2": {"Vzz_1e21_V_per_m2": 6.01, "asymmetry": 0.19}, "O1": {"Vzz_1e21_V_per_m2": 8.8, "asymmetry": 0.24, "isotope": "17O", "quadrupole_coupling_size_MHz": 5.45, "highest_NQR_line_MHz": 1.62}, "O2": {"Vzz_1e21_V_per_m2": 12.8, "asymmetry": 0.39, "isotope": "17O", "quadrupole_coupling_size_MHz": 7.93, "highest_NQR_line_MHz": 2.31}, "O3": {"Vzz_1e21_V_per_m2": 8.54, "asymmetry": 0.52, "isotope": "17O", "quadrupole_coupling_size_MHz": 5.29, "highest_NQR_line_MHz": 1.51}, "O4": {"Vzz_1e21_V_per_m2": 8.16, "asymmetry": 0.35, "isotope": "17O", "quadrupole_coupling_size_MHz": 5.05, "highest_NQR_line_MHz": 1.48}, "O5": {"Vzz_1e21_V_per_m2": 8.86, "asymmetry": 0.42, "isotope": "17O", "quadrupole_coupling_size_MHz": 5.48, "highest_NQR_line_MHz": 1.59}, "O6": {"Vzz_1e21_V_per_m2": 8.64, "asymmetry": 0.28, "isotope": "17O", "quadrupole_coupling_size_MHz": 5.35, "highest_NQR_line_MHz": 1.58}, "O7": {"Vzz_1e21_V_per_m2": 9.06, "asymmetry": 0.14, "isotope": "17O", "quadrupole_coupling_size_MHz": 5.61, "highest_NQR_line_MHz": 1.68}, "Cl": {"Vzz_1e21_V_per_m2": -7.15, "asymmetry": 0.21, "Vzz_axis": "at 90° to its shortest bond (to Fe)", "isotope": "35Cl", "quadrupole_coupling_size_MHz": 14.1, "highest_NQR_line_MHz": 7.11}}}, "structure": {"cell": {"a": 20.886, "b": 5.194, "c": 13.706, "beta": 119.04}, "sites": [["Rb", "4a", 0, 0, 0], ["Na", "8f", 0.2205, 0.0362, 0.1521], ["Fe", "4e", 0, 0.5579, 0.25], ["Fe", "8f", 0.1533, 0.0087, 0.8417], ["P", "8f", 0.118, 0.4859, 0.6721], ["P", "8f", 0.1585, 0.4766, 0.4925], ["O", "8f", 0.0392, 0.5008, 0.6477], ["O", "8f", 0.1072, 0.4666, 0.0487], ["O", "8f", 0.1194, 0.3728, 0.8837], ["O", "8f", 0.1511, 0.2179, 0.7081], ["O", "8f", 0.1571, 0.1861, 0.4746], ["O", "8f", 0.1684, 0.3034, 0.247], ["O", "8f", 0.2329, 0.4194, 0.0747], ["Cl", "4e", 0, 0.0363, 0.25]], "relaxed_in": "r²SCAN+U (U = 2.5 eV on Fe)", "starting_structure": "a measured one from the Crystallography Open Database"}, "ground_state": {"method": "r²SCAN+U", "program": "dft", "energy_above_hull_meV_per_atom": 0, "magnetic_order": "antiferromagnetic"}, "notes_on_the_results": {"notes": ["By Löwdin's projections, Cl's p orbital along the axis of Vzz holds 1.95 electrons, and the two across it 1.86 each on average. These counts move charge from anions to cations, so they compare only between sites with like neighbours, and to about 0.03 electron. In our tests an imbalance of under 0.2 electron followed the gradient poorly.", "The remaining notes are on the crystal's structure and ground state.", "The electrons with a U may settle in several states, and this is the lowest that a search found in this cell."]}, "run_times": {"this_property": ["r²SCAN+U single point with electric field gradients (100 atoms, 40 k-points, spin-polarised): 7.1 min on 32 vCPUs (AMD EPYC).", "r²SCAN+U single point (100 atoms, 40 k-points, spin-polarised): 8.0 min on 32 vCPUs (AMD EPYC).", "Together these used 8.1 vCPU-hours."]}}